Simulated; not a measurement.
{"formula": "Zr3CTe3", "space_group": "P2_1/m", "property": "plasma frequency and Fermi velocity", "method": {"name": "r²SCAN", "program": "The DFT code and BoltzTraP2 26.3.1", "known_error": "In our tests on 28 metals, its plasma frequencies missed the measured ones by 13% in the median and were mostly too high, most of all in the magnets Fe and FeSn, at 1.7 and 2.6 times the measured."}, "notes": ["BoltzTraP2 interpolated the bands from 3492 irreducible k-points. The sums over the Fermi surface are at 300 K, without spin–orbit coupling. The plasma frequency is Drude's, unscreened. All electrons are taken to have one mean free path λ, which isn't calculated. Correlations that make electrons heavier are left out."], "values": {"plasma_frequency_eV": 2.04, "rms_fermi_velocity_1e5_m_per_s": 3.8, "resistivity_times_mean_free_path_1e-16_ohm_m2": 49.2, "lowest_plasma_frequency_eV": 0.57, "highest_plasma_frequency_eV": 3.32, "resistivity_times_mean_free_path_along_best_axis_1e-16_ohm_m2": 19.7, "resistivity_times_mean_free_path_along_worst_axis_1e-16_ohm_m2": 431}, "structure": {"cell": {"a": 8.034, "b": 3.695, "c": 11.058, "beta": 91.47}, "sites": [["Zr", "2e", 0.0897, 0.25, 0.3999], ["Zr", "2e", 0.1125, 0.25, 0.8217], ["Zr", "2e", 0.7009, 0.25, 0.3842], ["C", "2e", 0.1151, 0.25, 0.615], ["Te", "2e", 0.1466, 0.25, 0.1269], ["Te", "2e", 0.6186, 0.25, 0.632], ["Te", "2e", 0.6227, 0.25, 0.1287]], "relaxed_in": "r²SCAN", "starting_structure": "a calculated one from the Alexandria database"}, "ground_state": {"method": "r²SCAN", "program": "dft", "energy_above_hull_meV_per_atom": 40, "magnetic_order": "none"}, "notes_on_the_results": {"notes": ["The plasma frequency is 3.32 eV along b, 1.06 at 2° from the normal to the ab plane and 0.57 at 2° from a, with a root mean square of 2.04. On their own k-mesh, these sums have 0.26 states per eV and atom at the Fermi level.", "The resistivity times λ is 19.7 × 10⁻¹⁶ Ω m² along b, 129 at 5° from the normal to the ab plane and 431 at 5° from a, with a harmonic mean of 49.2."]}, "run_times": {"this_property": ["r²SCAN single point with band energies, 11 runs (14 atoms, 144 k-points): from 13 s (bands at 65 k-points) to 72 s (bands at 1,245 k-points) on 16 vCPUs (AMD EPYC), summing to 7.5 min.", "BoltzTraP2, band interpolation and Boltzmann transport, 4 runs (14 atoms): from 2 s (6 bands, 476 irreducible k-points) to 6 s (6 bands, 1,245 irreducible k-points) on 4 vCPUs (Intel Xeon), summing to 14 s.", "BoltzTraP2, band interpolation and Boltzmann transport (14 atoms, 6 bands, 3,492 irreducible k-points): 33 s on 32 vCPUs (AMD EPYC).", "Together these used 2.3 vCPU-hours."]}}